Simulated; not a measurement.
{"formula": "Lu3TaO7", "space_group": "C222_1", "property": "Seebeck coefficient against doping and temperature", "of": {"carriers": "electrons"}, "method": {"name": "Boltzmann equation at a constant relaxation time, on HSE06's bands with spin–orbit coupling, as our own script fitted them to its levels and r²SCAN's", "program": "The DFT code and BoltzTraP2 26.3.1", "known_error": "In our only tests with gaps over 1 eV in r²SCAN, on three oxides and TiCoSb, whose gaps reach 2.2 eV, it fell short of all 14 measured coefficients, typically by a third."}, "notes": ["BoltzTraP2 interpolated the bands from 142 k-points that symmetry leaves distinct, and misses further points near the edges by about 1 meV.", "Each mass is that of one parabolic band with as many electrons and the same conductivity or Seebeck coefficient.", "The values without an axis are for grains of all orientations side by side.", "While one sign of carrier conducts, the coefficient depends on how the relaxation time changes with energy, and not on its length. The second set of values has scattering in proportion to the density of states, which in doped crystals missed measurements by more, nearly always falling short, and sometimes had the wrong sign.", "Doping only moves the Fermi level in the static crystal's bands, which is crude at 10²¹ per cm³. Phonon drag and polarons are left out, and whether the crystal can be so doped or so heated isn't calculated.", "The remaining notes are on the crystal's structure and ground state.", "In a wide-gap oxide of Ti, V, Nb, Ta, Mo or W, the gap in r²SCAN is typically 0 to 15% below the measured edge of absorption, by our tests.", "With spin–orbit coupling a gap in r²SCAN is usually too narrow, so it needn't be nearer the real one than the gap without."], "caution": "Some of these results are doubtful; see the notes after them.", "structure": {"cell": {"a": 7.437, "b": 10.325, "c": 7.306}, "sites": [["Lu", "4a", 0.0393, 0, 0], ["Lu", "8c", 0.2321, 0.2675, 0.7595], ["Ta", "4a", 0.5028, 0, 0], ["O", "4b", 0, 0.1291, 0.25], ["O", "4b", 0, 0.5727, 0.25], ["O", "4b", 0, 0.8596, 0.25], ["O", "8c", 0.1794, 0.3698, 0.0477], ["O", "8c", 0.2075, 0.3763, 0.475]], "relaxed_in": "r²SCAN", "starting_structure": "a calculated one from the Materials Project"}, "values": {"net_doping_per_cm3": [1e+18, 1e+19, 1e+20, 1e+21], "seebeck_coefficient_microvolt_per_K": {"300 K": [-591, -395, -215, -96], "600 K": [-718, -520, -326, -152], "900 K": [-770, -572, -375, -184]}, "seebeck_coefficient_with_scattering_by_density_of_states_microvolt_per_K": {"300 K": [-501, -304, -123, -31], "600 K": [-618, -420, -228, -77], "900 K": [-688, -490, -294, -119]}, "seebeck_coefficient_by_axis_microvolt_per_K": {"a": {"300 K": [-571, -375, -199, -97], "600 K": [-702, -504, -311, -138], "900 K": [-752, -554, -356, -165]}, "b": {"300 K": [-576, -379, -197, -61], "600 K": [-677, -479, -284, -102], "900 K": [-724, -526, -328, -136]}, "c": {"300 K": [-600, -404, -224, -104], "600 K": [-730, -532, -338, -163], "900 K": [-781, -583, -385, -194]}}, "conductivity_over_relaxation_time_1e18_per_ohm_m_s": {"300 K": [0.016, 0.16, 1.5, 12], "600 K": [0.012, 0.12, 1.2, 9.9], "900 K": [0.0092, 0.092, 0.91, 8.1]}, "conductivity_over_relaxation_time_by_axis_1e18_per_ohm_m_s": {"a": {"300 K": [0.0067, 0.066, 0.59, 4.1], "600 K": [0.0044, 0.043, 0.42, 3.4], "900 K": [0.0031, 0.031, 0.31, 2.6]}, "b": {"300 K": [0.0098, 0.097, 0.9, 5.6], "600 K": [0.0059, 0.058, 0.56, 3.9], "900 K": [0.0037, 0.037, 0.36, 2.8]}, "c": {"300 K": [0.031, 0.31, 3.0, 25], "600 K": [0.025, 0.25, 2.5, 22], "900 K": [0.021, 0.21, 2.1, 19]}}, "fermi_level_above_the_conduction_band_bottom_eV": {"300 K": [-0.11, -0.05, 0.02, 0.12], "600 K": [-0.29, -0.17, -0.05, 0.1], "900 K": [-0.51, -0.33, -0.15, 0.05]}, "conductivity_mass_in_electron_masses": {"300 K": [1.8, 1.8, 1.9, 2.4], "600 K": [2.4, 2.4, 2.4, 2.9], "900 K": [3.1, 3.1, 3.1, 3.5]}, "seebeck_mass_in_electron_masses": {"300 K": [2.1, 2.2, 2.4, 3.4], "600 K": [2.8, 2.9, 2.9, 3.1], "900 K": [2.8, 2.8, 2.8, 2.8]}, "highest_power_factor_over_relaxation_time_1e10_W_per_m_K2_s": {"300 K": 11, "600 K": 23, "900 K": 27}, "doping_at_that_power_factor_per_cm3": {"300 K": 8e+20, "600 K": 9e+20, "900 K": 1e+21}, "seebeck_coefficient_at_that_power_factor_microvolt_per_K": {"300 K": -108, "600 K": -160, "900 K": -184}, "gap_of_these_bands_eV": 5.0}, "ground_state": {"method": "r²SCAN", "program": "dft", "energy_above_hull_meV_per_atom": 14, "magnetic_order": "none"}, "notes_on_the_results": {"notes": ["The bands are r²SCAN's, corrected by a fit to HSE06's own levels at 50 k-points. Near the edges the fit misses a point that is left out of it by about 8 meV, on average.", "The bands have a gap of 5.00 eV, against a gap of 3.69 eV in r²SCAN with spin–orbit coupling.", "Within 0.3 eV of their bottom, the conduction bands have minima at Γ (one valley), at Γ (one valley, 0.09 eV higher) and at the zone-boundary point k = (0, 1, 0) (one valley, 0.14 eV higher). Here k is in the reciprocal axes of the conventional cell. Valleys with a barrier of under 15 meV between them count as one.", "The highest power factor is sought among the dopings of 10¹⁷ to 10²¹ per cm³ that give the coefficient the carriers' own sign, and leave the Fermi level within 0.5 eV of the gap. At 900 K it is still rising at one of those limits.", "The remaining notes are on the crystal's structure and ground state.", "Another structure of this formula, one built by analogy with a form of Er₃TaO₇, in space group P-1, lies 6 meV per atom below the crystal."]}, "run_times": {"this_property": ["r²SCAN+SOC single point with band energies, 7 runs (22 atoms, 36 k-points): from 28 s (bands at 8 k-points) to 88 s (bands at 57 k-points) on 16 vCPUs (AMD EPYC), summing to 5.5 min.", "Gaussian-process model of a hybrid's correction to the bands, 4 runs: 1 to 3 s each on 4 vCPUs (Intel Xeon), summing to 9 s.", "HSE06+SOC single point with band energies, 7 runs (22 atoms, 3×3×3 k-mesh, bands at 6 k-points, light settings): 3.0 to 6.7 min each on 16 vCPUs (AMD EPYC), summing to 33 min.", "BoltzTraP2, band interpolation and Boltzmann transport (22 atoms, 42 bands, 142 irreducible k-points): 10 s on 4 vCPUs (Intel Xeon).", "BoltzTraP2, band interpolation and search for valleys (22 atoms, 42 bands, 142 irreducible k-points): 3 s on 4 vCPUs (Intel Xeon).", "Together these used 10 vCPU-hours."]}}